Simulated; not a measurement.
{"formula": "FeAsO4", "space_group": "P3_121", "property": "altermagnetism and spin splitting", "method": {"name": "r²SCAN+U (U = 2.5 eV on Fe)", "program": "dft", "known_error": "Its classing of a given order agreed with a second analysis for all 137 antiferromagnets in our tests, so it is as sure as the calculated order and structure."}, "notes": ["In the calculated order, spins are opposed in all of the Fe–Fe pairs at 4.67 Å and in none at 5.13 Å. The real crystal's pattern can be another.", "The remaining notes are on the crystal's structure and ground state.", "In our tests on oxides, the gap in r²SCAN with a U missed measured ones by 0.5 eV on average, and was about as often too wide as too narrow.", "r²SCAN+U can choose the wrong magnetic order, or give one to a crystal that really has none."], "caution": "The crystal's structure or ground state is in some doubt; see the notes after the results.", "structure": {"cell": {"a": 5.134, "c": 11.617}, "sites": [["Fe", "3a", 0.4507, 0, "1/3"], ["As", "3b", 0.4467, 0, "5/6"], ["O", "6c", 0.0874, 0.6801, 0.2803], ["O", "6c", 0.1102, 0.7113, 0.7939]], "relaxed_in": "r²SCAN+U (U = 2.5 eV on Fe)", "starting_structure": "a guess, made by putting other elements into another crystal's structure, and relaxing or resizing it with learned potentials"}, "values": {"is_altermagnet": false, "largest_spin_moment_within_a_sphere_μB": 3.84}, "measured": ["Measured on FeAsO4 (P21/c): ordered moment 4.01 μB (for Fe, 4.2 K, time-of-flight neutron powder diffraction)."], "ground_state": {"method": "r²SCAN+U", "program": "dft", "energy_above_hull_meV_per_atom": 27, "magnetic_order": "antiferromagnetic"}, "notes_on_the_results": {"notes": ["It isn't an altermagnet, since a translation takes one spin's atoms to the other's, which makes the two spins' bands the same at every k-point. None of the orders that were searched is one.", "The remaining notes are on the crystal's structure and ground state.", "The crystal lies 27 meV per atom above another structure of this formula, one from our own calculations in space group Pbcn.", "Another structure of this formula, a measured one (COD 1544550) in space group P2_1/c, lies 24 meV per atom below the crystal."]}}